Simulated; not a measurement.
{"title": "A matched pair for the selective deposition of Mo: MoO₂Cl₂, with BuPO₃H₂ as the inhibitor, on W(110) and on HfO₂", "precursor": "MoO₂Cl₂ [dichlorodioxomolybdenum]", "inhibitor": "BuPO₃H₂ [butylphosphonic acid]", "co-reactant": "H₂ [hydrogen]", "series": ["Selective deposition: MoO₂Cl₂ [dichlorodioxomolybdenum], after BuPO₃H₂ [butylphosphonic acid], on two surfaces. The first is each member in turn, and the second is amorphous HfO₂ with 6.7 OH per nm²", "Selective deposition: MoO₂Cl₂ [dichlorodioxomolybdenum], after each inhibitor, on two surfaces. The first is bare W(110), and the second is amorphous HfO₂ with 6.7 OH per nm²"], "method": "Plane-wave PAW DFT, on periodic slabs. Learned potentials quenched any glass and proposed the poses and paths, and r²SCAN+rVV10 refined the lowest, so it gives the structures, bond lengths and charges. The other functionals' energies are single points on those structures, with hybrids only where the slab has a gap. A lower pose or path may exist, and only a few sorts of first reaction were searched. On a layer those were up to three sorts at what is left of the surface, and one attack on the inhibitor.", "known_errors": "Such calculations failed our test of whether they predict a measured selectivity. A kinetic rule, which we fixed beforehand, turned their energies into a call of growth on one surface, on the other, or with no selectivity. It was right for 22 of 50 published cases (44%), where always saying “no selectivity” is right for 25. Of the 25 selective cases it got 6 and had 3 backwards, and it called 9 of the other 25 selective. Where all the functionals agreed it was right for 19 of 38. On 24 further cases it got 11, as does that same guess. This tests the slabs, the energies and that rule together, and says nothing of any one energy's accuracy. The simpler comparisons of rates that are given here weren't tested themselves, and neither they nor the methods' agreement should be read as a forecast of whether or where a film grows. Each surface is one small, ideal patch, which is taken to stay as it is. A rate is that of the most reactive site that was found, however scarce, so a face with few such sites can seem as reactive as one with many. Steps, grain boundaries, dirt, later reactions, the precursor's decomposition in the gas and the growth of nuclei are left out, so a ratio of first steps' rates isn't a film's selectivity. This method's transition states missed our check against measurements: r²SCAN+rVV10 put 18 of 19, mostly of small molecules on silicon and metals, lower against the gas than experiments do, and was off by 0.38 eV on average (76% of their mean size, or 3.7 decades in a rate at 250 °C), and rev-vdW-DF2 by 0.30 eV (59%). A second check judged r²SCAN+rVV10's mean errors by pass marks that we fixed beforehand. Its measurements are mostly of small molecules, and its desorptions mostly of weakly bound ones, near 200 K. The 55 free-energy barriers to desorption from metals were 22% off, mostly too high, which passes, but is no better than guessing one value for all (rev-vdW-DF2 was 30% off, mostly too low, and misses). Without Au and Ag r²SCAN+rVV10's error is 32%, which would miss. The 31 on bare oxides and graphite were 18% off, which passes (rev-vdW-DF2 was 29% off, and misses). The 20 prefactors of desorption were 1.5 decades off, mostly too high, which only just passes, but is no better than guessing one value for all. The 16 free-energy barriers to a first reaction on metals were 26% off, mostly too low, which misses (rev-vdW-DF2 was 26% off, mostly too low, and misses). The 14 free-energy barriers to a layer's decomposition on metals were 51% off, mostly too high, which misses, and is no better than guessing one value for all (rev-vdW-DF2 was 50% off, and misses). The worst was four times too high, in a perfect layer that left its fragments no free site, and 3 more layers gave no value. The 10 chances that a precursor reacts at a collision were 4.2 decades off, too high in 8, which misses, and is no better than guessing one value for all (rev-vdW-DF2 was 4.0 decades off, too high in 8, and misses). About half of those references are our estimates from the dose that saturates a face, whereas the calculation is for its best site. The 12 chances that H₂ or CH₄ reacts at a collision with a metal were 1.6 decades off, too high in 12, which passes (rev-vdW-DF2 was 1.0 decades off, too high in 10, and passes). The 43 full layers' densities were 27% off, which misses. On metals the outcome was right for 42 of 43 molecules that react on heating, and 18 of 27 that leave whole, which misses. Another 5 of its slowest cases hadn't ended. No rate was checked for a precursor of Mo, Ru or Hf, on a native oxide, or for any precursor on a layer.", "definitions": "Energies are electronic ones, in eV, with no zero-point term. A binding energy, a top and a reaction energy count from the surface and the molecule apart, and are negative where they lie lower. A reaction's top is its highest saddle, or what stands in for one, and its products may lie higher still. Its barrier is that top above the whole molecule's bound state, as it's given. No barrier was searched between that state and the gas or a path's start, so the desorption barrier is taken as the binding's size. A reaction's values are those of the site where its path was followed, and its product may lie lower at another. A table of the fastest reaction's rates takes each method's own fastest at each temperature. But on a layer each reaction's way in from the gas was followed too, and gives the top where it's the harder step. A layer's loss counts from the intact layer, with any co-reactant apart. It's that of one of the better-held molecules, so a weaker one may go sooner, and the last ones later. A method that has no value for it is given r²SCAN+rVV10's in the fates. Those and the uptakes are a freshly dosed layer's, before any co-reactant. A star marks what is bound to the surface, and ·H a molecule or ligand that has taken up a hydrogen.", "rates": {"about": "Rates are by transition-state theory, from each named method's energies on r²SCAN+rVV10's structures, with a value for each temperature. The spread is the range of the methods' logarithms. rev-vdW-DF2 and optB88-vdW are close kin, so their agreement shows little. Gases are ideal, with their translation, rigid rotation, symmetry number and spin. Calculated vibrations are r²SCAN+rVV10's harmonic ones, of the whole molecule and of the surface's light atoms that it engages. A small imaginary one counts as real, and any under 50 cm⁻¹ is raised to that. Vibrations from the clean face are r²SCAN+rVV10's harmonic ones for the same sort of state without the inhibitor, so they leave out any entropy that crowding takes. Estimated vibrations come from a rule of ours, which turns a gas's rigid motions into soft vibrations and is fitted to calculated ones, so their prefactors are only typical ones. On 919 calculated states, most of them outside that fit, it misses the free energy's thermal part by 12% on average (about 13-fold in a rate at 280 °C), and by far more with bulky ligands, so it's shifted to match a like calculated state where there is one. Every site is taken to cover 0.2 nm², to match the calculated one, to ignore its neighbours and to trap each molecule that strikes it while it's empty. Desorption follows from that by detailed balance. “At once” marks a constant over kT/h, about 10¹³ s⁻¹, where this theory fails and no spread is given. A reaction's rate is how fast an unreacted site is converted for good, if that were its only reaction. A product can fall back until its by-product leaves, or until a further step uses it up, which is assumed to take a second. Only the time that a site spends unreacted is counted, so a rate can exceed that step's. A reaction with no barrier, whose product lies below the bound molecule, is taken straight from the gas, with no wait as that molecule, so its rate is an upper limit. A layer's group that leaves as a molecule counts as lost only once it's in the gas. An H atom that splits off an arriving molecule on a metal is assumed not to return. The rate includes the wait for a molecule, so it can't exceed the collisions, and methods that all reach that limit may still differ on the barrier. Tunnelling, other conformers and a weakly bound molecule's free gliding are left out, so the spread isn't the whole error. These are single steps on an ideal face, and not rates of growth.", "celsius": [250, 400, 550], "pressures_Pa": {"inhibitor": 100, "co-reactant": 100}}, "surfaces": {"W(110)": {"is": "bare W(110)", "work_function_eV": {"r²SCAN+rVV10": 4.99}}, "HfO₂": {"is": "amorphous HfO₂ with 6.7 OH per nm²", "note": "This is one patch of 1.2 nm² of one glass, whose sites differ from each other and from other patches'.", "slab's_band_edges_from_the_vacuum_eV": {"r²SCAN+rVV10": {"highest_filled": -5.69, "lowest_empty": -1.4}, "HSE06-D3(BJ)": {"highest_filled": -6.39, "lowest_empty": -1.07}}}}, "precursor_on_the_clean_surfaces": {"W(110)": {"cell": "1.13 nm², 64 atoms before the gas, 3×3 k-points and 540 eV", "doubts": ["Some of these results are doubtful; see the notes after them."], "whole_molecule": {"held_by": "3 bonds between its Mo and the face's W, 2 bonds between its O and the face's W and 4 bonds between its Cl and the face's W", "shortest_distances_Å": {"its Mo to the face's W": 2.45, "its O to the face's W": 1.96, "its Cl to the face's W": 2.56}, "its_most_stretched_bond": "Mo–Cl, by 20%", "bader_charge_of_the_bound_molecule_e": -2.01, "binding_energy_eV": {"r²SCAN+rVV10": -5.16, "rev-vdW-DF2": -4.6, "optB88-vdW": -4.55, "spread": "0.61 eV (12%)"}, "vibrations": "calculated", "desorption": {"log10_prefactor_per_second_at_400_C": 17.7, "log10_rate_constant_per_second": {"r²SCAN+rVV10": [-30.8, -20.0, -13.1], "rev-vdW-DF2": [-25.4, -15.7, -9.7], "optB88-vdW": [-24.9, -15.4, -9.3], "spread": [5.9, 4.6, 3.8]}}}, "fastest_reaction_by_r²SCAN+rVV10_at_400_C": {"equation": "MoO₂Cl₂ → MoO₂Cl* + Cl*", "doubts": ["Some of these results are doubtful; see the notes after them."], "sort": "scission of its Mo–Cl bond", "bader_charge_of_the_gas's_atoms_at_its_end_e": -1.77, "reaction_energy_eV": {"r²SCAN+rVV10": -5.53, "rev-vdW-DF2": -4.95, "optB88-vdW": -4.9, "spread": "0.63 eV (11%)"}, "vibrations": "calculated", "notes_on_the_results": {"doubts": ["No barrier was found on the path to its product, so its rate is an upper limit.", "Its reaction energy is that of a lower form of the product, to which no way was calculated."]}}, "other_reactions": [{"doubts": ["Some of these results are doubtful; see the notes after them."], "r²SCAN+rVV10": {"reaction_energy_eV": -6.31}, "notes_on_the_results": {"doubts": ["Another proposed path, which might be lower, came to nothing in DFT.", "One of its bonds parts where no saddle was located, so its saddle is that of another stage.", "Bonds other than its own changed too, and the energies include that.", "Its reaction energy is that of a lower form of the product, to which no way was calculated."]}}], "notes_on_the_results": {"doubts": ["The bound molecule has a bond far longer than in the gas (Mo–Cl, by 20%), so it's only loosely called whole."]}}, "HfO₂": {"cell": "1.19 nm², 105 atoms before the gas, 1×1 k-points and 540 eV", "doubts": ["Some of these results are doubtful; see the notes after them."], "whole_molecule": {"held_by": "2 bonds between its Mo and the face's O, 1 bond between its O and the face's Hf, 1 hydrogen bond between its Cl and the face's H and 1 hydrogen bond between its O and the face's H", "shortest_distances_Å": {"its Mo to the face's O": 2.07, "its O to the face's Hf": 2.21, "its Cl to the face's H": 2.14}, "its_most_stretched_bond": "Mo–Cl, by 9%", "bader_charge_of_the_bound_molecule_e": -0.22, "binding_energy_eV": {"r²SCAN+rVV10": -1.92, "rev-vdW-DF2": -1.5, "optB88-vdW": -1.7, "HSE06-D3(BJ)": -1.88, "ωB97M-V": -1.86, "spread": "0.42 eV (22%)"}, "vibrations": "calculated", "desorption": {"log10_prefactor_per_second_at_400_C": 18.1, "log10_rate_constant_per_second": {"r²SCAN+rVV10": [0.8, 4.7, 7.1], "rev-vdW-DF2": [4.8, 7.8, 9.7], "optB88-vdW": [3.0, 6.4, 8.5], "HSE06-D3(BJ)": [1.3, 5.0, 7.4], "ωB97M-V": [1.4, 5.1, 7.5], "spread": [4.0, 3.1, 2.6]}}}, "fastest_reaction_by_r²SCAN+rVV10_at_400_C": {"equation": "O–H* + MoO₂Cl₂ → O–MoO₂Cl* + HCl", "doubts": ["Some of these results are doubtful; see the notes after them."], "sort": "exchange of its Cl with the face's O–H", "lengths_at_its_top_Å": {"O–H, parting": 1.37, "H–Cl, forming": 1.44, "Mo–O, forming": 1.89}, "reaction_energy_with_the_by_product_in_the_gas_eV": {"r²SCAN+rVV10": -1.02, "rev-vdW-DF2": -0.77, "optB88-vdW": -0.89, "HSE06-D3(BJ)": -1.1, "ωB97M-V": -1.01, "spread": "0.33 eV (32%)"}, "the_same_with_the_product_settled_to_a_lower_form_which_the_rates_do_not_use_eV": {"r²SCAN+rVV10": -1.22, "rev-vdW-DF2": -0.93, "optB88-vdW": -1.05, "HSE06-D3(BJ)": -1.31, "ωB97M-V": -1.21, "spread": "0.38 eV (31%)"}, "desorption_barrier_of_the_by_product_eV": {"r²SCAN+rVV10": 0.36, "rev-vdW-DF2": 0.33, "optB88-vdW": 0.36, "HSE06-D3(BJ)": 0.38, "ωB97M-V": 0.28, "spread": "0.10 eV (28%)"}, "vibrations": "calculated", "log10_prefactor_per_second_at_400_C": 12.4, "notes_on_the_results": {"doubts": ["An approximate top stands in for its transition state, so its rate is rough.", "Its top is a saddle that a separate search of ours found, and wasn't converged again here."]}}, "other_reactions": [{"equation": "MoO₂Cl₂ → MoO₂Cl* + Cl*", "doubts": ["Some of these results are doubtful; see the notes after them."], "r²SCAN+rVV10": {"reaction_energy_eV": -1.87}, "notes_on_the_results": {"doubts": ["At 400 °C its product mostly falls back.", "One of its bonds parts where no saddle was located, so its saddle is that of another stage.", "Its saddle is very loose, or another motion's."]}}, {"equation": "O–H* + MoO₂Cl₂ → O–MoOCl₂(OH)*", "doubts": ["Some of these results are doubtful; see the notes after them."], "r²SCAN+rVV10": {"reaction_energy_eV": -1.96}, "notes_on_the_results": {"doubts": ["At 400 °C its product mostly falls back.", "Its reaction energy is that of a lower form of the product, to which no way was calculated."]}}], "notes_on_the_results": {"doubts": ["D3's coefficients for Mo switch near these structures, by a step of about 0.09 eV for each such atom, so HSE06-D3(BJ)'s values are less sure."]}}}, "inhibitor_on_the_clean_surfaces": {"W(110)": {"cell": "1.13 nm², 64 atoms before the gas, 3×3 k-points and 540 eV", "whole_molecule": {"held_by": "1 bond between its O and the face's W", "shortest_distances_Å": {"its O to the face's W": 2.05}, "its_most_stretched_bond": "O–H, by 4%", "bader_charge_of_the_bound_molecule_e": -0.1, "binding_energy_eV": {"r²SCAN+rVV10": -2.02, "rev-vdW-DF2": -1.74, "optB88-vdW": -1.84, "spread": "0.28 eV (14%)"}, "vibrations": "calculated", "desorption": {"log10_prefactor_per_second_at_400_C": 19.2, "log10_rate_constant_per_second": {"r²SCAN+rVV10": [0.4, 4.6, 7.3], "rev-vdW-DF2": [3.0, 6.6, 8.9], "optB88-vdW": [2.1, 5.9, 8.3], "spread": [2.6, 2.0, 1.6]}}}, "fastest_reaction_by_r²SCAN+rVV10_at_400_C": {"equation": "BuPO₃H₂ → O₂P(OH)Bu* + H*, by O–H scission", "doubts": ["Some of these results are doubtful; see the notes after them."], "sort": "scission of its O–H bond", "lengths_at_its_top_Å": {"O–H, parting": 1.14}, "bader_charge_of_the_gas's_atoms_at_its_end_e": -1.26, "vibrations": "calculated", "log10_prefactor_per_second_at_400_C": 12.7, "notes_on_the_results": {"doubts": ["Its reaction energy is that of a lower form of the product, to which no way was calculated."]}}, "other_reactions": [{"equation": "BuPO₃H₂ → C₄H₁₀O₃P* + H*, by C–H scission", "doubts": ["Some of these results are doubtful; see the notes after them."], "notes_on_the_results": {"doubts": ["Its reaction energy is that of a lower form of the product, to which no way was calculated."]}}]}, "HfO₂": {"cell": "1.19 nm², 105 atoms before the gas, 1×1 k-points and 540 eV", "whole_molecule": {"held_by": "1 bond between its O and the face's Hf and 2 hydrogen bonds between its H and the face's O", "shortest_distances_Å": {"its O to the face's Hf": 2.17, "its H to the face's O": 1.44}, "its_most_stretched_bond": "O–H, by 10%", "bader_charge_of_the_bound_molecule_e": -0.06, "binding_energy_eV": {"r²SCAN+rVV10": -2.2, "rev-vdW-DF2": -1.91, "optB88-vdW": -2.15, "HSE06-D3(BJ)": -2.32, "ωB97M-V": -2.15, "spread": "0.41 eV (19%)"}, "vibrations": "calculated", "desorption": {"log10_prefactor_per_second_at_400_C": 20.7, "log10_rate_constant_per_second": {"r²SCAN+rVV10": [-0.3, 4.4, 7.3], "rev-vdW-DF2": [2.5, 6.5, 9.1], "optB88-vdW": [0.1, 4.7, 7.6], "HSE06-D3(BJ)": [-1.5, 3.4, 6.6], "ωB97M-V": [0.2, 4.8, 7.6], "spread": [4.0, 3.1, 2.5]}}}, "fastest_reaction_by_r²SCAN+rVV10_at_400_C": {"equation": "OH* + BuPO₃H₂ → O₂P(OH)Bu* + H₂O", "doubts": ["Some of these results are doubtful; see the notes after them."], "sort": "condensation of its O–H with the face's O–H group", "lengths_at_its_top_Å": {"O–H, parting": 1.61, "H–O, forming": 0.99, "Hf–O, forming": 2.83}, "vibrations": "calculated and estimated", "log10_prefactor_per_second_at_400_C": 12.7, "notes_on_the_results": {"doubts": ["Another proposed path, which might be lower, came to nothing in DFT.", "One of its bonds parts where no saddle was located, so its saddle is that of another stage."]}}, "other_reactions": [{"equation": "BuPO₃H₂ → PC₄H₁₀O₃* + H*", "notes_on_the_results": {"doubts": ["No barrier was found.", "At 400 °C its product mostly falls back."]}}, {"equation": "BuPO₃H₂ → O₂P(OH)Bu* + H*, by O–H scission", "doubts": ["Some of these results are doubtful; see the notes after them."], "notes_on_the_results": {"doubts": ["At 400 °C its product mostly falls back.", "Another proposed path, which might be lower, came to nothing in DFT."]}}]}}, "inhibitor_layers": {"W(110)": {"form": "a layer of PC₄H₁₀O₃ from BuPO₃H₂, held by O–W bonds (BuPO₃H₂ → PC₄H₁₀O₃* + ½ H₂)", "doubts": ["Some of these results are doubtful; see the notes after them."], "molecules_in_the_cell": 8, "molecules_per_nm2": 5.4, "height_Å": 8.8, "bonds_to_the_face": {"O–W": {"for_each_molecule": 2.2, "mean_Å": 2.17}}, "share_of_the_face_hidden_from_above": 1.0, "widest_opening_from_above_Å": 0.1, "widest_opening_with_one_missing_Å": 0.1, "energy_of_adding_the_first_eV": {"r²SCAN+rVV10": -2.98, "rev-vdW-DF2": -2.68, "optB88-vdW": -2.82, "spread": "0.30 eV (10%)"}, "loss_by_heat": {"equation": "PC₄H₁₁O₃* → PC₄H₁₀O₂* + HO*", "doubts": ["An acid's layer on a metal may also decompose by C–H scission, which wasn't searched, and so may go far sooner than this.", "Some of these results are doubtful; see the notes after them."], "vibrations": "estimated", "notes_on_the_results": {"doubts": ["By r²SCAN+rVV10 at 400 °C its product mostly falls back, so its rate of crossing is an upper limit on its decomposing by this path.", "Its top has no imaginary vibration among the atoms that were moved, so it's very flat, or needs more of the face to move.", "In PC₄H₁₁O₃* → PC₄H₁₀O₂* + HO* nothing was followed to the gas. Its products lie where the path ended, which may be far above their lowest places. So the molecule may decompose nearly as fast as it crosses that top."]}}, "loss_by_H₂": {"equation": "C₄H₁₀O₃P* + H₂ → BuPO₃H₂ + H*", "doubts": ["Some of these results are doubtful; see the notes after them."], "note": "In r²SCAN+rVV10 its top is crossed far faster than this, and the rate is set by the escape of what leaves.", "reaction_energy_with_the_by_product_adsorbed_eV": {"r²SCAN+rVV10": 0.96, "rev-vdW-DF2": 0.96, "optB88-vdW": 1.06, "spread": "0.10 eV (10%)"}, "the_same_with_the_product_settled_to_a_lower_form_which_the_rates_do_not_use_eV": {"rev-vdW-DF2": 2.22, "optB88-vdW": 2.64}, "vibrations": "calculated", "notes_on_the_results": {"doubts": ["The layer is crowded, in that its weakest molecule gains 0.5 eV less than a lone one in r²SCAN+rVV10. Any one molecule's loss can relieve that, so a fast loss may only thin the layer."]}}, "notes_on_the_results": {"doubts": ["The program warned of the cell with 8 molecules (density in vacuum).", "The program warned of the cell with 9 molecules (density in vacuum)."]}}, "HfO₂": {"form": "a layer of PC₄H₁₀O₃ from BuPO₃H₂, held by O–Hf bonds, in place of some of the face's OH (BuPO₃H₂ + OH* → PC₄H₁₀O₃* + H₂O)", "doubts": ["Some of these results are doubtful; see the notes after them."], "molecules_in_the_cell": 4, "molecules_per_nm2": 3.3, "height_Å": 5.4, "bonds_to_the_face": {"O–Hf": {"for_each_molecule": 2.0, "mean_Å": 2.19}}, "hydrogen_bonds": {"the face's O–H to its O": {"for_each_molecule": 0.5, "mean_Å": 2.08}, "its O–H to the face's O": {"for_each_molecule": 0.5, "mean_Å": 1.73}}, "share_of_the_face_hidden_from_above": 0.93, "widest_opening_from_above_Å": 1.6, "widest_opening_with_one_missing_Å": 3.3, "face's_protons_left_in_the_cell": {"O–H": 4}, "energy_of_adding_the_first_eV": {"r²SCAN+rVV10": -2.15, "rev-vdW-DF2": -1.81, "optB88-vdW": -2.03, "HSE06-D3(BJ)": -2.25, "ωB97M-V": -2.28, "spread": "0.47 eV (22%)"}, "loss_by_heat": {"equation": "C₄H₁₀O₃P* + H* → BuPO₃H₂", "doubts": ["Some of these results are doubtful; see the notes after them."], "note": "In r²SCAN+rVV10 its top is crossed far faster than this, and the rate is set by the escape of what leaves.", "reaction_energy_with_the_by_product_in_the_gas_eV": {"r²SCAN+rVV10": 4.0, "rev-vdW-DF2": 3.52, "optB88-vdW": 3.91, "HSE06-D3(BJ)": 4.0, "ωB97M-V": 4.18, "spread": "0.66 eV (16%)"}, "vibrations": "calculated and estimated", "notes_on_the_results": {"doubts": ["Its top has no imaginary vibration among the atoms that were moved, so it's very flat, or needs more of the face to move.", "The layer is crowded, in that its weakest molecule gains up to 0.8 eV less than a lone one in r²SCAN+rVV10. Any one molecule's loss can relieve that, so a fast loss may only thin the layer."]}}, "loss_by_H₂": {"equation": "C₄H₁₀O₃P* + H₂ → BuPO₃H₂ + H*", "doubts": ["Some of these results are doubtful; see the notes after them."], "vibrations": "calculated", "notes_on_the_results": {"doubts": ["The layer is crowded, in that its weakest molecule gains up to 0.8 eV less than a lone one in r²SCAN+rVV10. Any one molecule's loss can relieve that, so a fast loss may only thin the layer."]}}, "notes_on_the_results": {"doubts": ["A proton moved as the first molecule relaxed, so that its energy is that of PC₄H₉O₃, and not quite its equation's.", "Its first molecule's energy is -2.15 eV in r²SCAN+rVV10, where the separate calculation of its reactions on the clean face gave -1.65, at another site or in another pose or cell."]}}}, "precursor_on_a_full_layer": {"W(110)": {"note": "These take the layer as given, though r²SCAN+rVV10 doesn't show it to stay at 250 or 400 or 550 °C.", "cell": "1.48 nm², with 228 atoms in the slab and its layer, 2×2 k-points and a cutoff of 540 eV", "doubts": ["Some of these results are doubtful; see the notes after them."], "whole_molecule": {"held_by": "the charge that it has traded with the surface, with no bond or hydrogen bond, going by distances", "shortest_distances_Å": {"its Mo to an inhibitor's H": 2.99}, "height_of_its_Mo_above_the_undisturbed_layer's_highest_heavy_atom_Å": 0.9, "bader_charge_of_the_bound_molecule_e": -0.55, "binding_energy_eV": {"r²SCAN+rVV10": -1.1, "rev-vdW-DF2": -0.91, "optB88-vdW": -1.13, "spread": "0.22 eV (20%)"}, "vibrations": "estimated", "desorption": {"log10_prefactor_per_second_at_400_C": 16.4, "log10_rate_constant_per_second": {"r²SCAN+rVV10": [7.2, 9.3, 10.6], "rev-vdW-DF2": [9.0, 10.7, 11.7], "optB88-vdW": [6.9, 9.1, 10.4], "spread": [2.1, 1.6, 1.3]}}}, "other_reactions": [{"equation": "[C₄H₁₀O₃P]H* + MoO₂Cl₂ → [C₄H₁₀O₃P]MoOCl₂(OH)*, where the inhibitor's group is in square brackets", "doubts": ["Some of these results are doubtful; see the notes after them."], "notes_on_the_results": {"doubts": ["At 400 °C its product mostly falls back.", "Other bonds changed too, or an inhibitor was pushed up, and the energies include that."]}}], "notes_on_the_results": {"doubts": ["The bound precursor is partly or wholly an ion, with no bond to the face or the layer. Such ions repel, so this binding holds only for about one to a cell, and doesn't show that they would fill the sites. No hybrid checked that transfer of charge, which semilocal functionals tend to overstate."]}}, "HfO₂": {"cell": "1.19 nm², with 169 atoms in the slab and its layer, 1×1 k-points and a cutoff of 540 eV", "doubts": ["Some of these results are doubtful; see the notes after them."], "not_searched": ["The clean face's reaction O–H* + MoO₂Cl₂ → O–MoOCl₂(OH)* wasn't searched here."], "whole_molecule": {"held_by": "bonding of its Mo to an inhibitor's O and hydrogen bonding of its O to an inhibitor's H", "shortest_distances_Å": {"its O to an inhibitor's H": 2.0, "its Mo to an inhibitor's O": 2.16}, "height_of_its_Mo_above_the_undisturbed_layer's_highest_heavy_atom_Å": -1.2, "bader_charge_of_the_bound_molecule_e": -0.13, "binding_energy_eV": {"r²SCAN+rVV10": -0.76, "rev-vdW-DF2": -0.51, "optB88-vdW": -0.77, "HSE06-D3(BJ)": -0.82, "ωB97M-V": -0.84, "spread": "0.33 eV (43%)"}, "vibrations": "estimated", "desorption": {"log10_prefactor_per_second_at_400_C": 17.8, "log10_rate_constant_per_second": {"r²SCAN+rVV10": [11.2, 12.7, "at once"], "rev-vdW-DF2": ["at once", "at once", "at once"], "optB88-vdW": [11.1, 12.6, "at once"], "HSE06-D3(BJ)": [10.7, 12.3, "at once"], "ωB97M-V": [10.5, 12.1, 13.2]}}}, "fastest_reaction_by_r²SCAN+rVV10_at_400_C": {"equation": "[C₄H₉O₃P]H* + MoO₂Cl₂ → [C₄H₉O₃P]MoO₂Cl* + HCl, where the inhibitor's group is in square brackets", "doubts": ["Some of these results are doubtful; see the notes after them."], "sort": "an attack at the inhibitor's own O–H", "lengths_at_its_top_Å": {"O–H, parting": 1.25, "H–Cl, forming": 1.52, "Mo–O, forming": 2.15}, "reaction_energy_with_the_by_product_in_the_gas_eV": {"r²SCAN+rVV10": -0.01, "rev-vdW-DF2": 0.14, "optB88-vdW": -0.05, "HSE06-D3(BJ)": -0.13, "ωB97M-V": -0.23, "spread": "0.37 eV"}, "desorption_barrier_of_the_by_product_eV": {"r²SCAN+rVV10": 0.31, "rev-vdW-DF2": 0.29, "optB88-vdW": 0.34, "HSE06-D3(BJ)": 0.31, "ωB97M-V": 0.26, "spread": "0.08 eV (26%)"}, "vibrations": "calculated and estimated", "log10_prefactor_per_second_at_400_C": 13.3, "notes_on_the_results": {"doubts": ["Its saddle wasn't followed down to the reactants and the products."]}}, "other_reactions": [{"equation": "O–H* + MoO₂Cl₂ → O–MoO₂Cl* + HCl"}, {"equation": "MoO₂Cl₂ → MoO₂Cl* + Cl*", "doubts": ["Some of these results are doubtful; see the notes after them."], "notes_on_the_results": {"doubts": ["At 400 °C its product mostly falls back.", "Its saddle wasn't followed down to the reactants and the products.", "Other bonds changed too, or an inhibitor was pushed up, and the energies include that."]}}], "notes_on_the_results": {"doubts": ["A proton of the surface has already moved in the bound state, from which no path was searched, so a barrier from it is an upper limit, and a rate that waits on it a lower one.", "The search met a form of the layer that lies 0.42 eV below the one that it was given, and its energies count from that.", "Other bonds changed too, or an inhibitor was pushed up, and the energies include that.", "D3's coefficients for Mo switch near these structures, by a step of about 0.13 eV for each such atom, so HSE06-D3(BJ)'s values are less sure."]}}}, "precursor_on_a_layer_with_one_molecule_missing": {"W(110)": {"note": "These take the layer as given, though r²SCAN+rVV10 doesn't show it to stay at 250 or 400 or 550 °C.", "cell": "1.48 nm², with 210 atoms in the slab and its layer, 2×2 k-points and a cutoff of 540 eV", "doubts": ["Some of these results are doubtful; see the notes after them."], "not_searched": ["The products of scission of its Mo–O bond didn't keep their bonds as DFT relaxed them."], "whole_molecule": {"held_by": "the charge that it has traded with the surface, with no bond or hydrogen bond, going by distances", "shortest_distances_Å": {"its Mo to an inhibitor's H": 2.99}, "height_of_its_Mo_above_the_undisturbed_layer's_highest_heavy_atom_Å": -0.1, "binding_energy_eV": {"r²SCAN+rVV10": -1.49, "rev-vdW-DF2": -1.16, "optB88-vdW": -1.45, "spread": "0.33 eV (22%)"}, "vibrations": "estimated", "desorption": {"log10_prefactor_per_second_at_400_C": 16.4, "log10_rate_constant_per_second": {"r²SCAN+rVV10": [3.5, 6.4, 8.2], "rev-vdW-DF2": [6.6, 8.8, 10.2], "optB88-vdW": [3.8, 6.6, 8.4], "spread": [3.1, 2.4, 2.0]}}}, "fastest_reaction_by_r²SCAN+rVV10_at_400_C": {"doubts": ["Some of these results are doubtful; see the notes after them."], "sort": "an attack at the inhibitor's own O–H", "vibrations": "estimated", "log10_prefactor_per_second_at_400_C": 12.2, "notes_on_the_results": {"doubts": ["A constrained structure stands in for its transition state, so its rate is rough.", "Its top is a structure with the whole precursor held where its way in between the inhibitors was hardest in the learned potential. That top, and so the barrier, are those of getting in between the inhibitors, and not of the change in bonds.", "The search met a form of the layer that lies 0.16 eV below the one that it was given, and its energies count from that.", "Other bonds changed too, or an inhibitor was pushed up, and the energies include that."]}}, "other_reactions": [{"doubts": ["Some of these results are doubtful; see the notes after them."], "notes_on_the_results": {"doubts": ["Its top is a constrained structure, and no saddle.", "Its top is a structure with the whole precursor held where its way in between the inhibitors was hardest in the learned potential. That top, and so the barrier, are those of getting in between the inhibitors, and not of the change in bonds.", "The search met a form of the layer that lies 0.16 eV below the one that it was given, and its energies count from that.", "The search moved inhibitors by up to 2.4 Å across the face, and the energies include that. No barrier to those moves was calculated, so the layer may block more than this shows.", "Other bonds changed too, or an inhibitor was pushed up, and the energies include that."]}}], "notes_on_the_results": {"doubts": ["The whole precursor binds more strongly once it has entered between the inhibitors, which is listed as a reaction.", "The bound precursor is partly or wholly an ion, with no bond to the face or the layer. Such ions repel, so this binding holds only for about one to a cell, and doesn't show that they would fill the sites. No hybrid checked that transfer of charge, which semilocal functionals tend to overstate.", "The search met a form of the layer that lies 0.16 eV below the one that it was given, and its energies count from that."]}}, "HfO₂": {"cell": "1.19 nm², with 153 atoms in the slab and its layer, 1×1 k-points and a cutoff of 540 eV", "doubts": ["Some of these results are doubtful; see the notes after them."], "not_searched": ["The clean face's reaction O–H* + MoO₂Cl₂ → O–MoOCl₂(OH)* wasn't searched here."], "whole_molecule": {"held_by": "bonding of its Mo to an inhibitor's O, bonding of its Mo to the face's O and hydrogen bonding of its Cl to an inhibitor's H", "shortest_distances_Å": {"its Cl to an inhibitor's H": 2.14, "its Mo to the face's O": 2.49, "its Mo to an inhibitor's O": 2.18}, "height_of_its_Mo_above_the_undisturbed_layer's_highest_heavy_atom_Å": -2.3, "bader_charge_of_the_bound_molecule_e": -0.11, "binding_energy_eV": {"r²SCAN+rVV10": -1.1, "rev-vdW-DF2": -0.83, "optB88-vdW": -1.07, "HSE06-D3(BJ)": -1.26, "spread": "0.43 eV (39%)"}, "vibrations": "estimated", "desorption": {"log10_prefactor_per_second_at_400_C": 18.1, "log10_rate_constant_per_second": {"r²SCAN+rVV10": [8.1, 10.4, 11.8], "rev-vdW-DF2": [10.8, 12.4, "at once"], "optB88-vdW": [8.4, 10.6, 12.0], "HSE06-D3(BJ)": [6.6, 9.2, 10.8], "spread": [3.2, null]}}}, "fastest_reaction_by_r²SCAN+rVV10_at_400_C": {"equation": "O–H* + MoO₂Cl₂ → O–MoO₂Cl* + HCl", "sort": "exchange of its Cl with the face's O–H", "lengths_at_its_top_Å": {"O–H, parting": 1.49, "H–Cl, forming": 1.4, "Mo–O, forming": 2.02}, "reaction_energy_with_the_by_product_in_the_gas_eV": {"r²SCAN+rVV10": -0.47, "rev-vdW-DF2": -0.29, "optB88-vdW": -0.45, "HSE06-D3(BJ)": -0.63, "spread": "0.34 eV (72%)"}, "desorption_barrier_of_the_by_product_eV": "The products lie under 0.1 eV higher apart than where the path ended, which may be a strained state.", "vibrations": "calculated and from the clean face and estimated", "log10_prefactor_per_second_at_400_C": 13.2}, "other_reactions": [{"equation": "MoO₂Cl₂ → MoO₂Cl* + Cl*", "notes_on_the_results": {"doubts": ["At 400 °C its product mostly falls back."]}}, {"equation": "[C₄H₉O₃P]H* + MoO₂Cl₂ → [C₄H₉O₃P]MoOCl₂(OH)*, where the inhibitor's group is in square brackets", "notes_on_the_results": {"doubts": ["At 400 °C its product mostly falls back."]}}], "notes_on_the_results": {"doubts": ["D3's coefficients for Mo switch near these structures, by a step of about 0.11 eV for each such atom, so HSE06-D3(BJ)'s values are less sure."]}}}, "comparison": {"about": "These are calculated steps on ideal slabs, and no forecast of whether or where a film grows, even where the methods agree. A rule that we built on such steps called 22 of 50 published cases of selective deposition rightly (44%), where always saying “no selectivity” gets 25. What follows comes from the same states as the rates above. The precursor's uptake is how often an empty site gains it for at least a second. Where the bound molecule stays that long, every collision is assumed to count, less any that a calculated saddle before that state turns back. Otherwise it's the collisions times the chance of its likeliest reaction that leaves its central atom there. It has a range where a product can fall back or carry that atom off, or where the whole molecule, if it ignored its neighbours, would fill most sites but leaves within a second, as the further step that uses that state up takes a second or no time. Where r²SCAN+rVV10 has a by-product leave within that second, its calculated exit is the further step, and gives no range. By our own criterion the inhibitor stays where a lone molecule takes the layer's form within 100 s at 100 Pa, and then can't return to the gas within a second. A form that loses an H to a metal, or an acidic one to a bare metallic nitride's N or a metal's adsorbed O (whose hop to the metal is assumed), stays instead unless it's over 0.2 eV uphill in free energy, with that H adsorbed or gone as H₂ at 0.1 Pa, and always where we lack the H's energy. The layer is then taken to be complete, unless heat removes one of its molecules, or takes one over the top of a scission on a metal (other than a β hydrogen's), within a second, which may only thin it, and the precursor then has no rate. Nor has it where a form that wouldn't last crosses such a top, or loses one of two fragments other than H, sooner than it returns to the gas. Otherwise, where no form stays the surface is taken to be clean, though a few molecules may still break there, and where only another form does, whose layer wasn't calculated, the precursor has no rate. A layer is full by our own cut-off on what a further molecule gains, and a missing molecule's site is as it was before the inhibitor came. Further bonds, cross-links and reactions of a molecule's leftover ligands are left out, and only a few sorts of loss were searched. A form that has given off a by-product is assumed not to return, though on a hydroxylated oxide it might, by taking a neighbouring OH's proton.", "the_inhibitor's_fate": {"W(110)": {"note": "These leave out a possible way of decomposing, which wasn't searched.", "r²SCAN+rVV10": ["thins or decomposes", "thins or decomposes", "thins or decomposes"], "rev-vdW-DF2": ["thins or decomposes", "thins or decomposes", "thins or decomposes"], "optB88-vdW": ["thins or decomposes", "thins or decomposes", "thins or decomposes"]}, "HfO₂": {"r²SCAN+rVV10": ["stays", "stays", "stays"], "rev-vdW-DF2": ["stays", "stays", "stays"], "optB88-vdW": ["stays", "stays", "stays"], "HSE06-D3(BJ)": ["stays", "stays", "stays"], "ωB97M-V": ["stays", "stays", "stays"]}}, "log10_of_the_precursor's_uptake_on_W(110)_over_that_on_HfO₂": {"without the inhibitor": {"r²SCAN+rVV10": [0.0, 0.0, 0.0], "rev-vdW-DF2": [0.0, 0.0, 0.1], "optB88-vdW": [0.0, 0.0, 0.0], "spread": [0.0, 0.0, 0.1]}}, "at_400_C": {"without the inhibitor": "By r²SCAN+rVV10, on W(110) the precursor binds by 5.2 eV and stays, and is assumed to be taken up at every collision, which is an upper limit, as any barrier on its way in is left out. On W(110) its bound state already has a bond far longer than in the gas, and so is partly reacted. On HfO₂ the precursor is taken up by reacting (O–H* + MoO₂Cl₂ → O–MoO₂Cl* + HCl), at very roughly 10^4 s⁻¹. On HfO₂ the top is approximate, so the rate is rough. Its calculated uptake is within tenfold on the two by all 3 methods. It's over 1 s⁻¹ on both by all 3 methods."}}}